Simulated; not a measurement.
{"formula": "AgZnInF6", "space_group": "P-31c", "property": "Seebeck coefficient against doping and temperature", "of": {"carriers": "electrons"}, "method": {"name": "Boltzmann equation at a constant relaxation time, on HSE06's bands with spin–orbit coupling, as our own script fitted them to its levels and r²SCAN's", "program": "The DFT code and BoltzTraP2 26.3.1", "known_error": "In our only tests with gaps over 1 eV in r²SCAN, on three oxides and TiCoSb, whose gaps reach 2.2 eV, it fell short of all 14 measured coefficients, typically by a third. Our checks add no k-points between the lines that a note describes, so a value can occasionally be off by several times what they show, above all where many bands cross near an edge, as in a supercell."}, "notes": ["Each mass is that of one parabolic band with as many electrons and the same conductivity or Seebeck coefficient.", "The values without an axis are for grains of all orientations side by side.", "While one sign of carrier conducts, the coefficient depends on how the relaxation time changes with energy, and not on its length. The second set of values has scattering in proportion to the density of states, which in doped crystals missed measurements by more, nearly always falling short, and sometimes had the wrong sign.", "The highest power factor is sought among the dopings of 10¹⁷ to 10²¹ per cm³ that give the coefficient the carriers' own sign, and leave the Fermi level within 0.5 eV of the gap.", "Doping only moves the Fermi level in the static crystal's bands, which is crude at 10²¹ per cm³. Phonon drag and polarons are left out, and whether the crystal can be so doped or so heated isn't calculated.", "The remaining notes are on the crystal's structure and ground state.", "r²SCAN puts Cu's and Ag's filled d levels too high, so such a compound's gap is typically 1 to 2 eV too narrow, and can close."], "structure": {"cell": {"a": 5.514, "c": 9.975}, "sites": [["Ag", "2b", 0, 0, 0], ["Zn", "2c", "1/3", "2/3", 0.25], ["In", "2d", "2/3", "1/3", 0.25], ["F", "12i", 0.0069, 0.3722, 0.1404]], "relaxed_in": "r²SCAN", "starting_structure": "a calculated one from the Alexandria database"}, "values": {"net_doping_per_cm3": [1e+18, 1e+19, 1e+20, 1e+21], "seebeck_coefficient_microvolt_per_K": {"300 K": [-406, -214, -69, null], "600 K": [-495, -299, -125, null], "900 K": [-548, -351, -167, null]}, "seebeck_coefficient_with_scattering_by_density_of_states_microvolt_per_K": {"300 K": [-361, -175, null, null], "600 K": [-450, -256, -91, null], "900 K": [-502, -305, -127, null]}, "seebeck_coefficient_by_axis_microvolt_per_K": {"a": {"300 K": [-406, -215, -69, null], "600 K": [-495, -300, -125, null], "900 K": [-548, -351, -167, null]}, "c": {"300 K": [null, null, null, null], "600 K": [-495, -299, -125, null], "900 K": [-548, -351, -167, null]}}, "conductivity_over_relaxation_time_1e18_per_ohm_m_s": {"300 K": [0.055, 0.55, 5.4, null], "600 K": [0.055, 0.55, 5.4, null], "900 K": [0.054, 0.54, 5.3, null]}, "conductivity_over_relaxation_time_by_axis_1e18_per_ohm_m_s": {"a": {"300 K": [0.058, 0.57, 5.6, null], "600 K": [0.057, 0.57, 5.6, null], "900 K": [0.056, 0.56, 5.5, null]}, "c": {"300 K": [null, null, 5.0, null], "600 K": [0.05, 0.5, 4.9, null], "900 K": [0.05, 0.5, 4.9, null]}}, "fermi_level_above_the_conduction_band_bottom_eV": {"300 K": [-0.06, 0.01, 0.15, null], "600 K": [-0.17, -0.04, 0.14, null], "900 K": [-0.3, -0.12, 0.11, null]}, "conductivity_mass_in_electron_masses": {"300 K": [0.51, 0.51, 0.52, null], "600 K": [0.52, 0.52, 0.53, null], "900 K": [0.52, 0.52, 0.53, null]}, "seebeck_mass_in_electron_masses": {"300 K": [0.5, 0.51, 0.51, null], "600 K": [0.51, 0.51, 0.51, null], "900 K": [0.51, 0.51, 0.51, null]}, "highest_power_factor_over_relaxation_time_1e10_W_per_m_K2_s": {"300 K": 3.0, "600 K": null, "900 K": 15}, "doping_at_that_power_factor_per_cm3": {"300 K": 3e+19, "600 K": null, "900 K": 2e+20}, "seebeck_coefficient_at_that_power_factor_microvolt_per_K": {"300 K": -131, "600 K": null, "900 K": -133}, "gap_of_these_bands_eV": 3.49}, "ground_state": {"method": "r²SCAN", "program": "dft", "energy_above_hull_meV_per_atom": 37, "magnetic_order": "none"}, "notes_on_the_results": {"notes": ["The bands are r²SCAN's, corrected by a fit to HSE06's own levels at 36 k-points. Near the edges the fit misses a point that is left out of it by about 1 meV, on average.", "The bands have a gap of 3.49 eV, against a gap of 1.95 eV in r²SCAN with spin–orbit coupling.", "Within 0.3 eV of their bottom, the conduction bands have minima at Γ (one valley).", "The sums count the calculated bands' states within 1.2 eV of the band edges, with BoltzTraP2's limit on the Fermi function's argument (fd._FD_XMAX) set to 60. For the second set, our script finds the mean squared velocity at each energy in bins of 0.005 meV, on up to eight randomly shifted k-meshes.", "BoltzTraP2 interpolated the bands from 150 k-points that symmetry leaves distinct, and misses further points near the edges by about 3 meV. The crystal's lattice planes lie up to 10.0 Å apart, so each k-point near a band edge was put on a line of 16 across the zone, at right angles to those planes. As a check, the sums were repeated with lines of half as many, and with a Fourier series that is smoother from one line to the next, each time with other random shifts. That changes the given tables of Seebeck coefficients and conductivities by 5% or less, with a coefficient's size taken as at least 86 μV/K and at most 500. Any that it changes by over 5%, or doesn't give, is null, as is an axis's coefficient wherever its conductivity is. So is any mass or power factor that rests on one, or itself changes by over 10%, or whose best doping isn't settled.", "A Seebeck coefficient is also null where the Fermi level would lie over 0.5 eV beyond the gap, which wasn't calculated."]}, "run_times": {"this_property": ["r²SCAN+SOC single point with band energies, 3 runs (18 atoms, 48 k-points): from 11 s (bands at 28 k-points) to 32 s (bands at 44 k-points) on 16 vCPUs, summing to 63 s.", "Gaussian-process model of a hybrid's correction to the bands, 3 runs: 1 to 2 s each on 4 vCPUs (AMD EPYC), summing to 4 s.", "HSE06+SOC single point with band energies, 3 runs (18 atoms, 18 k-points, light settings): from 79 s (bands at 9 k-points) to 2.1 min (bands at 12 k-points) on 32 vCPUs, summing to 5.3 min.", "r²SCAN+SOC single point with band energies, 2 runs (18 atoms, 48 k-points, bands at 56 k-points): 75 to 84 s each on 16 vCPUs (Intel Xeon).", "BoltzTraP2, band interpolation and Boltzmann transport, 3 runs (18 atoms, 12 bands): from 17 s (78 irreducible k-points) to 22 s (150 irreducible k-points) on 4 vCPUs (AMD EPYC), summing to 60 s.", "BoltzTraP2, band interpolation and search for valleys (18 atoms, 12 bands, 44 irreducible k-points): 3 s on 4 vCPUs (AMD EPYC).", "Together these used 3.9 vCPU-hours."]}}